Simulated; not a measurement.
{"formula": "Co4Pt", "space_group": "I4/m", "property": "plasma frequency and Fermi velocity", "method": {"name": "r²SCAN", "program": "The DFT code and BoltzTraP2 26.3.1", "known_error": "In our tests on 28 metals, its plasma frequencies missed the measured ones by 13% in the median and were mostly too high, most of all in the magnets Fe and FeSn, at 1.7 and 2.6 times the measured."}, "notes": ["BoltzTraP2 interpolated the bands from 1272 irreducible k-points. The sums over the Fermi surface are at 300 K, without spin–orbit coupling. The plasma frequency is Drude's, unscreened. All electrons are taken to have one mean free path λ, which isn't calculated. Correlations that make electrons heavier are left out.", "These are the figures of the magnetic order that is given, and can change much with that order.", "The remaining notes are on the crystal's structure and ground state.", "r²SCAN puts the magnetic metals Cr, Fe and Co too low in energy beside many of their compounds, so one that has been made can seem unstable, most of all where that element is among its competing phases.", "r²SCAN can give a metal moments that are too large, or that the real one lacks, and can choose the wrong order."], "structure": {"cell": {"a": 5.739, "c": 3.606}, "sites": [["Co", "8h", 0.192, 0.4047, 0], ["Pt", "2a", 0, 0, 0]], "relaxed_in": "r²SCAN", "starting_structure": "a calculated one from the Alexandria database"}, "values": {"plasma_frequency_eV": 6.19, "rms_fermi_velocity_1e5_m_per_s": 4.39, "resistivity_times_mean_free_path_1e-16_ohm_m2": 7.66, "lowest_plasma_frequency_eV": 6.16, "highest_plasma_frequency_eV": 6.27, "resistivity_times_mean_free_path_along_best_axis_1e-16_ohm_m2": 6.88, "resistivity_times_mean_free_path_along_worst_axis_1e-16_ohm_m2": 8.13, "spin_polarisation_of_current_percent": 51}, "ground_state": {"method": "r²SCAN", "program": "dft", "energy_above_hull_meV_per_atom": 58, "magnetic_order": "ferromagnetic"}, "notes_on_the_results": {"notes": ["The plasma frequency is 6.16 eV in the ab plane and 6.27 along c, with a root mean square of 6.19.", "The resistivity times λ is 8.13 × 10⁻¹⁶ Ω m² in the ab plane and 6.88 along c, with a harmonic mean of 7.66.", "The mean plasma frequency is 5.38 eV for the majority spin and 3.06 eV for the minority spin, which add in squares. In these sums the two spins have 0.12 and 0.78 states per eV and atom, with root-mean-square velocities of 10.3 and 2.34 × 10⁵ m/s. With one relaxation time, the current's spin polarisation is 51%, in favour of the majority spin."]}, "run_times": {"this_property": ["r²SCAN single point with band energies, 6 runs (5 atoms, 1,440 k-points, spin-polarised): from 14 s (bands at 320 k-points) to 28 s (bands at 636 k-points) on 16 vCPUs (AMD EPYC), summing to 1.9 min.", "BoltzTraP2, band interpolation and Boltzmann transport, 3 runs (5 atoms, 13 bands): from 26 s (168 irreducible k-points) to 38 s (1,272 irreducible k-points) on 4 vCPUs (AMD EPYC), summing to 96 s.", "Together these used 37 vCPU-minutes."]}}